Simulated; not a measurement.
{"formula": "Cs3OsF7", "space_group": "P4/mbm", "property": "orbital make-up of the electronic states", "method": {"name": "r²SCAN, with Löwdin's projections of the states", "program": "our DFT code", "known_error": "In our tests on 61 crystals, our DFT code and VASP agreed within 0.05 eV on a centre and 1 point on a share nine times in ten, but another choice of orbitals often changes a share by 10 to 60% of itself, and typically moves a centre by 0.1 eV, or by 0.3 for an early metal's d and 0.7 for a metal's p."}, "notes": ["Our DFT code projects the states on free atoms' orbitals, made orthogonal by Löwdin's method, and our own script averages over energy, so counts and shares are approximate.", "A shell's centre is the mean energy of the middle 80% of its filled states, over all its element's atoms, and its marks are the means around their 10% and 90% points. Its count includes its share of the bonds, so a formally empty shell has one too.", "What a shell has below the lowest energy that is counted, as in the 2s bands of N, O and F, is left out, so its count can be short.", "Energies are from the valence-band top, and states are counted down to −12 eV, or −17 for Cs 5p. A shell may have gaps between its marks, so its centre is a mean and needn't be a level. Weight in a distant band can pull a mark far out, and the centre too.", "The shares of the highest filled and the lowest empty state are means over any states that are degenerate with them. Those within 0.3 eV can differ, since a flatter band nearby can outweigh that state.", "The rest of the states lies in shells that aren't named, such as most elements' outer s, or in no orbital, as between the atoms. Most metals' empty p shells aren't projected on, so their neighbours' counts and shares take in part of that weight.", "The empty d shell of Cs isn't projected on, so the other atoms' shares take in part of that weight.", "These states are calculated without spin–orbit coupling, which would split Cs 5p and Os 5d.", "The remaining notes are on the crystal's structure and ground state.", "The magnetic orders were compared without spin–orbit coupling, which is strong on Os, and can change which is lowest.", "r²SCAN can choose the wrong magnetic order, or give one to a crystal that really has none."], "caution": "The crystal's structure or ground state is in some doubt; see the notes after the results.", "structure": {"cell": {"a": 8.517, "c": 6.265}, "sites": [["Cs", "2a", 0, 0, 0], ["Cs", "4h", 0.189, 0.689, 0.5], ["Os", "2d", 0, 0.5, 0], ["F", "2b", 0, 0, 0.5], ["F", "4g", 0.1636, 0.6636, 0], ["F", "8k", 0.3856, 0.8856, 0.218]], "relaxed_in": "r²SCAN", "starting_structure": "a calculated one from the Alexandria database"}, "values": {"filled_shells": {"Cs 5p": {"electrons_per_atom": 5.9, "centre_eV": -7.96, "lower_mark_eV": -8.5, "upper_mark_eV": -6.7}, "Os 5d": {"electrons_per_atom": 5.4, "centre_eV": -4.05, "lower_mark_eV": -8.0, "upper_mark_eV": -0.2}, "F 2p": {"electrons_per_atom": 5.6, "centre_eV": -5.22, "lower_mark_eV": -7.7, "upper_mark_eV": -2.4}}, "shares_within_0.3_eV_of_the_valence_band_top_percent": {"Os 5d": 73, "F 2p": 25, "the rest": 2}, "shares_within_0.3_eV_of_the_conduction_band_bottom_percent": {"Os 5d": 77, "F 2p": 21, "the rest": 2}, "shares_of_the_highest_filled_state_percent": {"Os 5d": 73, "F 2p": 26, "the rest": 1}, "shares_of_the_lowest_empty_state_percent": {"Os 5d": 77, "F 2p": 20, "the rest": 3}, "other_spins_edge_below_the_valence_band_top_eV": 0.61, "other_spins_edge_above_the_conduction_band_bottom_eV": 2.41, "top_and_bottom_have_opposite_spins": false}, "ground_state": {"method": "r²SCAN", "program": "our DFT code", "energy_above_hull_meV_per_atom": 0, "magnetic_order": "ferromagnetic", "kind_of_order_is_decided_in_this_method": false}, "notes_on_the_results": {"notes": ["The highest energy at which Cs 5p holds most of the states is −7.53 eV, with no empty range between that and the next filled states.", "The remaining notes are on the crystal's structure and ground state.", "The magnetic order is undecided, since the lowest states are too close to rank with confidence.", "The gap depends on the order: in r²SCAN and on the same k-points, another state, with opposed spins and no net moment, has a gap that is 0.06 eV wider.", "Without a U, the gap in r²SCAN of a compound with moments on an open d shell can be several times too narrow.", "By the formula's charges, its Os has four 5d electrons, and in an octahedron spin–orbit coupling usually leaves such an ion with no moment (J = 0). So the real crystal may well have no moments on Os, and no order of them. In our tests K₂OsBr₆ and Ba₂YIrO₆ kept their moments even with the coupling, though both are really non-magnetic (Warzanowski et al., doi:10.1103/PhysRevB.108.125120, 2023; and Hammerath et al., arXiv:1707.06027, 2017)."]}, "run_times": {"this_property": ["Our DFT code, r²SCAN single point with density of states (22 atoms, 80 k-points, 441-point k-mesh for the density of states, spin-polarised): 98 s on 16 vCPUs (Intel Xeon)."]}}